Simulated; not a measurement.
{"formula": "CaZnGe", "space_group": "P6_3/mmc", "property": "band gap", "method": {"name": "HSE06, without phonons or spin–orbit coupling", "program": "dft", "known_error": "In our tests HSE06 closed several narrow gaps, of up to 0.3 eV, and an optical one of 0.75 eV. A zero can also be false where the real crystal has a lower symmetry."}, "caution": "The crystal's structure or ground state is in some doubt; see the notes after the results.", "structure": {"cell": {"a": 4.256, "c": 8.266}, "sites": [["Ca", "2a", 0, 0, 0], ["Zn", "2c", "1/3", "2/3", 0.25], ["Ge", "2d", "1/3", "2/3", 0.75]], "relaxed_in": "r²SCAN", "starting_structure": "a calculated one from the Materials Project"}, "values": {"band_gap_eV": 0.0}, "ground_state": {"method": "r²SCAN", "program": "dft", "energy_above_hull_meV_per_atom": 0, "band_gap_eV": 0.0, "magnetic_order": "none"}, "notes_on_the_results": {"notes": ["The valence and conduction bands overlap, by at least 0.17 eV.", "The remaining notes are on the crystal's structure and ground state.", "Learned potentials relaxed some other structures of this formula and put them higher, and DFT didn't calculate them, so one may still be lower."]}, "run_times": {"this_property": ["HSE06 single point with band energies (6 atoms, 196 k-points, bands at 3 k-points): 54 s on 16 vCPUs (Intel Xeon)."]}}